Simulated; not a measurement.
{"formula": "CsKMgH4", "space_group": "Cmcm", "property": "orbital make-up of the electronic states", "method": {"name": "r²SCAN, with Löwdin's projections of the states", "program": "our DFT code", "known_error": "In our tests on 61 crystals, our DFT code and VASP agreed within 0.05 eV on a centre and 1 point on a share nine times in ten, but another choice of orbitals often changes a share by 10 to 60% of itself, and typically moves a centre by 0.1 eV, or by 0.3 for an early metal's d and 0.7 for a metal's p."}, "notes": ["Our DFT code projects the states on free atoms' orbitals, made orthogonal by Löwdin's method, and our own script averages over energy, so counts and shares are approximate.", "A shell's centre is the mean energy of the middle 80% of its filled states, over all its element's atoms, and its marks are the means around their 10% and 90% points. Its count includes its share of the bonds, so a formally empty shell has one too.", "Energies are from the valence-band top, and states are counted down to −12 eV, or −17 for Cs 5p and K 3p. A shell may have gaps between its marks, so its centre is a mean and needn't be a level. Weight in a distant band can pull a mark far out, and the centre too.", "The shares of the highest filled and the lowest empty state are means over any states that are degenerate with them. Those within 0.3 eV can differ, since a flatter band nearby can outweigh that state.", "The empty d shell of Cs isn't projected on, so the other atoms' shares take in part of that weight.", "These states are calculated without spin–orbit coupling, which would split Cs 5p.", "The remaining notes are on the crystal's structure and ground state.", "The gap in r²SCAN is typically 20 to 30% too narrow, by our tests."], "caution": "Some of these results are doubtful; see the notes after them.", "values": {"filled_shells": {"Cs 5p": {"electrons_per_atom": 6.0, "centre_eV": -7.71, "lower_mark_eV": -8.0, "upper_mark_eV": -6.9}, "K 3p": {"electrons_per_atom": 6.0, "centre_eV": -13.28, "lower_mark_eV": -13.3, "upper_mark_eV": -13.2}, "H 1s": {"electrons_per_atom": 1.6, "centre_eV": -1.23, "lower_mark_eV": -3.1, "upper_mark_eV": -0.2}}, "shares_within_0.3_eV_of_the_valence_band_top_percent": {"H 1s": 91, "the rest": 9}, "shares_within_0.3_eV_of_the_conduction_band_bottom_percent": {"H 1s": 6, "the rest": 94}, "shares_of_the_highest_filled_state_percent": {"H 1s": 93, "the rest": 7}, "shares_of_the_lowest_empty_state_percent": {"H 1s": 2, "the rest": 98}}, "structure": {"cell": {"a": 5.906, "b": 14.502, "c": 5.89}, "sites": [["Cs", "4c", 0, 0.096, 0.25], ["K", "4c", 0, 0.3788, 0.25], ["Mg", "4c", 0, 0.749, 0.25], ["H", "4c", 0, 0.6117, 0.25], ["H", "4c", 0, 0.8823, 0.25], ["H", "8d", 0.25, 0.25, 0]], "relaxed_in": "r²SCAN", "starting_structure": "a calculated one from the Alexandria database"}, "ground_state": {"method": "r²SCAN", "program": "our DFT code", "energy_above_hull_meV_per_atom": 21, "magnetic_order": "none"}, "notes_on_the_results": {"notes": ["The highest energy at which Cs 5p holds most of the states is −7.40 eV, and the next band begins 3.25 eV above that. The highest energy at which K 3p holds most of the states is −13.20 eV, and the next band begins 5.05 eV above that.", "The rest of the states lies in shells that aren't named, such as most elements' outer s, or in no orbital, as between the atoms. At the conduction-band bottom it is so large that the named shells are a poor description. Most metals' empty p shells aren't projected on, so their neighbours' counts and shares take in part of that weight."]}, "run_times": {"this_property": ["Our DFT code, r²SCAN single point with density of states (14 atoms, 5×5×5 k-mesh, 10×10×10 k-mesh for the density of states): 15 s on 16 vCPUs (Intel Xeon)."]}}